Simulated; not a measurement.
{"formula": "LaInS2", "space_group": "P6_3/mmc", "property": "electric field gradients and quadrupole couplings", "method": {"name": "r²SCAN+rVV10", "program": "dft", "known_error": "In our tests on 74 crystals, 83 quadrupole couplings of various elements lay typically 10% from the measured ones, and within 25% four times in five, though small ones can be far off."}, "notes": ["The gradients are for atoms at rest. Vzz is the tensor's principal value of largest size. A coupling is the size of eQVzz/h, for the isotope's tabulated quadrupole moment Q (Stone, IAEA, INDC(NDS)-0833, 2021).", "Spin–orbit coupling is left out, which can move the gradients at and beside In. In our tests it moved some heavy elements' by next to nothing, and Bi's in Bi₂Se₃ by over half.", "The remaining notes are on the crystal's structure and ground state.", "The gap in r²SCAN+rVV10 is typically 20 to 30% too narrow, by our tests."], "structure": {"cell": {"a": 4.215, "c": 14.838}, "sites": [["La", "2a", 0, 0, 0], ["In", "2c", "1/3", "2/3", 0.25], ["S", "4f", "1/3", "2/3", 0.6051]], "relaxed_in": "r²SCAN+rVV10", "starting_structure": "a calculated one from the Alexandria database"}, "values": {"sites": {"La": {"Vzz_1e21_V_per_m2": 4.81, "asymmetry": 0.0, "isotope": "139La", "quadrupole_coupling_size_MHz": 23.9, "highest_NQR_line_MHz": 5.13}, "In": {"Vzz_1e21_V_per_m2": -2.4, "asymmetry": 0.0, "Vzz_axis": "along c", "isotope": "115In", "quadrupole_coupling_size_MHz": 44.7, "highest_NQR_line_MHz": 7.46}, "S": {"Vzz_1e21_V_per_m2": 0.95, "asymmetry": 0.0, "isotope": "33S", "quadrupole_coupling_size_MHz": 1.6, "highest_NQR_line_MHz": 0.798}}}, "ground_state": {"method": "r²SCAN+rVV10", "program": "dft", "energy_above_hull_meV_per_atom": 150, "magnetic_order": "none"}, "notes_on_the_results": {"notes": ["By Löwdin's projections, In's p orbital along the axis of Vzz holds 0.34 electrons, and the two across it 0.29 each on average. These counts move charge from anions to cations, so they compare only between sites with like neighbours, and to about 0.03 electron. In our tests an imbalance of under 0.2 electron followed the gradient poorly."]}, "run_times": {"this_property": ["r²SCAN+rVV10 single point with electric field gradients (8 atoms, 243 k-points): 13 s on 4 vCPUs (AMD EPYC).", "r²SCAN+rVV10 single point (8 atoms, 243 k-points): 14 s on 4 vCPUs (AMD EPYC).", "Together these used 1.8 vCPU-minutes."]}}